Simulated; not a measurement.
{"formula": "La3RhC4", "space_group": "C2/m", "property": "relaxed structure and formation energy", "method": {"name": "r²SCAN", "program": "dft", "known_error": "On alloys and other crystals with few anions or none in our tests, it missed measured formation enthalpies by 0.05 eV per atom and volumes by 1.5% on average. Its competing phases and elements may have used any of our builds. Put on one zero, their energies agreed within 0.13 meV per atom in nine of ten, but about one magnetic run in fifty ended in another state."}, "notes": ["The hull is built from a list of measured and predicted phases of these elements, in the same method. Most of those were relaxed by a learned potential and then loosely by DFT, which in a few left the potential's cell as it was.", "In our tests the cohesive energies of 22 transition metals missed by 0.4 eV per atom on average, and a compound carries its elements' errors in proportion.", "The states at the Fermi level are averaged over about 0.1 eV.", "A label such as La1 counts that element's sites, in the structure's order.", "The formation energy is relative to double hcp La, fcc Rh and graphite.", "Our list of phases has no other structure of this formula, so none was compared."], "structure": {"cell": {"a": 17.048, "b": 3.857, "c": 4.387, "beta": 98.36}, "sites": [["La", "2a", 0, 0, 0], ["La", "4i", 0.1762, 0, 0.7182], ["Rh", "2d", 0, 0.5, 0.5], ["C", "4i", 0.3292, 0, 0.7734], ["C", "4i", 0.3982, 0, 0.6698]], "relaxed_in": "r²SCAN", "before_relaxation": {"source": "a guess, made by putting other elements into a known structure and scaling its cell", "space_group": "P-1", "cell": {"a": 3.847, "b": 4.422, "c": 8.596, "alpha": 98.88, "beta": 102.4, "gamma": 90.15}, "sites": [["La", "1a", 0, 0, 0], ["La", "2i", 0.1755, 0.7118, 0.351], ["Rh", "1e", 0.5, 0.5, 0], ["C", "2i", 0.3287, 0.7755, 0.6592], ["C", "2i", 0.4002, 0.6699, 0.7979]]}}, "values": {"formation_energy_eV_per_atom": -0.412, "energy_above_hull_meV_per_atom": 34, "cohesive_energy_eV_per_atom": 6.37, "band_gap_eV": 0.0, "states_at_fermi_level_per_eV_per_atom": 0.23, "unenhanced_sommerfeld_coefficient_mJ_per_K2_per_mol_of_atoms": 0.53, "density_g_per_cm3": 6.61, "volume_Å3_per_atom": 17.84, "magnetic_order": "none", "dimensions_of_bonding": 3, "is_polar": false, "nearest_neighbours_Å": {"C–C": 1.32, "Rh–C": 1.98, "La–C": 2.59}, "neighbours": {"La1": "4 C at 2.85 Å, 4 Rh at 2.92 Å and 6 La (2 at 3.41, 2 at 3.86 and 2 at 4.02 Å) [4 more C at 3.51 Å]", "La2": "7 C at 2.59 to 2.96 Å, 8 La at 3.41 to 4.02 Å and 2 Rh at 3.58 Å [2 more C at 3.68 Å]", "Rh": "2 C at 1.98 Å (180° apart) and 8 La (4 at 2.92 and 4 at 3.58 Å)", "C1": "1 C at 1.32 Å and 5 La (1 at 2.59, 2 at 2.88 and 2 at 2.96 Å)", "C2": "1 C at 1.32 Å, 1 Rh at 1.98 Å (C–C–Rh 178°) and 4 La (2 at 2.76 and 2 at 2.85 Å)"}, "shortest_distances_of_other_pairs_Å": {"Rh–Rh": 3.86}, "lowest_mixture_of_other_formulas": [{"formula": "LaC2", "space_group": "C2/c", "share_of_atoms": 0.75, "formation_energy_eV_per_atom": -0.324, "structure_is_from": "Alexandria"}, {"formula": "LaRh", "space_group": "P6_3/mmc", "share_of_atoms": 0.25, "formation_energy_eV_per_atom": -0.812, "structure_is_from": "Alexandria"}], "energy_above_that_mixture_meV_per_atom": 34}, "notes_on_the_results": {"notes": ["DFT reaches this structure both by itself and after a learned potential has taken the relaxation's first steps. No distortion of lower symmetry was looked for, except any that an order of spins or orbitals brings, so the crystal may be unstable against one.", "The crystal's relaxation began in space group P-1 with 8 atoms in the primitive cell, and ended within 0.03 Å of the higher symmetry of space group C2/m.", "Through its 4 C, La1 shares edges with 4 La, and corners with 4 La (La–C–La 169°). Through its 7 C, La2 shares faces with 2 La, edges with 7 La, and corners with 6 La. That count leaves out Rh.", "The LaC₂ in the mixture lies 2 meV per atom below a measured form, which is in space group I4/mmm (COD 4124622).", "No lower state came from starting with parallel spins.", "It has no gap, as the valence and conduction bands overlap, by at least 0.53 eV."]}, "run_times": {"relaxation_and_ground_state": ["The learned potential PET-MAD, first guess at the structure, which DFT may not use (8 atoms): 17 s on 4 vCPUs (AMD EPYC).", "r²SCAN single point, 3 runs (8 atoms): from 30 s (72 k-points, spin-polarised) to 33 s (252 k-points, light settings) on 4 vCPUs (Intel Xeon), summing to 93 s.", "r²SCAN single point, 2 runs (8 atoms, 252 k-points, spin-polarised, light settings): 8 to 9 s each on 16 vCPUs (AMD EPYC).", "r²SCAN relaxation, 4 runs (8 atoms): from 7 s (108 k-points, 4 steps) to 29 s (660 k-points, 6 steps) on 16 vCPUs (AMD EPYC), summing to 68 s.", "r²SCAN single point with band energies, 3 runs (8 atoms, 320 k-points): from 9 s (bands at 90 k-points) to 12 s (bands at 818 k-points) on 16 vCPUs (AMD EPYC), summing to 31 s.", "Together these used 38 vCPU-minutes."]}}